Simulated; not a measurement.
{"formula": "CaLa14Mg", "space_group": "P4/mmm", "property": "Bader charges", "method": {"name": "r²SCAN, with Bader's analysis of the density", "program": "our DFT code", "known_error": "In our tests on over 100 crystals, our DFT code's and VASP's mean charges of an element differed by 0.01 e in the median, and by about 0.3 e at most, in perchlorates, where our DFT code's match a calculation with all the electrons."}, "notes": ["Sites are numbered by element in the order of the structure's list, and are given only where an element's atoms differ by 0.05 e or more.", "A Bader charge is not an oxidation state: in a salt it's usually smaller, and in an alloy it also counts how the atoms share the space.", "Our own script averages the atoms' charges, and gives any maximum of the density on a bond between two like atoms of a non-metal or metalloid to those atoms."], "caution": "Some of these results are doubtful; see the notes after them.", "structure": {"cell": {"a": 7.505, "c": 10.752}, "sites": [["Ca", "1a", 0, 0, 0], ["La", "1b", 0, 0, 0.5], ["La", "1d", 0.5, 0.5, 0.5], ["La", "2e", 0, 0.5, 0.5], ["La", "2f", 0, 0.5, 0], ["La", "8r", 0.2556, 0.2556, 0.252], ["Mg", "1c", 0.5, 0.5, 0]], "relaxed_in": "r²SCAN", "starting_structure": "a calculated one from the Alexandria database"}, "values": {"mean_charges_e": null}, "ground_state": {"method": "r²SCAN", "program": "our DFT code", "energy_above_hull_meV_per_atom": 17, "magnetic_order": "antiferromagnetic"}, "notes_on_the_results": {"notes": ["A run for this analysis departs from the ground state's: the energy differs by over 25 meV per atom and a moment differs by 0.72 μB. So one of the two isn't converged, or they are in different states. For that reason its figures, which follow, don't count as the crystal's values.", "Bader charges, in e, as each element's mean: Ca +1.00, La −0.02 and Mg −0.69.", "Where an element's atoms differ, their charges by site are: La1 −0.10, La2 −0.04, La3 +0.04, La4 −0.11 and La5 +0.00.", "The atoms' regions have mean volumes, in Å³, of: Ca 19.7, La 39.4 and Mg 34.9.", "The remaining notes are on the crystal's structure and ground state.", "Only some starts reach its moments, and DFT often gives such a metal moments that the real one lacks, so this one's may not be real."]}, "run_times": {"this_property": ["Our DFT code, r²SCAN single point with Bader charges, 2 runs (32 atoms, 196 k-points, spin-polarised): 6.1 to 6.7 min each on 16 vCPUs (AMD EPYC)."]}}